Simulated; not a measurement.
{"film": "Ru", "face": "Ru(0001)", "precursor": "Ru(CH2CHCH2)2(cod)", "co_reactants": ["O2"], "abbreviations": {"cod": "1,5-cyclooctadiene, C8H12"}, "about": "A calculated cycle of thermal atomic layer deposition (ALD), in growth on one face of the film itself, so it says nothing of nucleation on another material. Its values are calculated, and use a measurement only where they say so. The precursor and the process may never have been tried, and volatility wasn't calculated. * marks an adsorbed species, (g) a gas and (s) a solid. Formulas show which atoms are joined, and no multiple bonds.", "caveat": "In rev-vdW-DF2's tests of this slab with Cl, CO and an adatom, a finer k-mesh than the energies' moved an energy of adsorption by up to 0.01 eV (0.5%), a wider cell (where the site was the same) by 0.01 eV (0.6%), and more held layers by 0.07 eV (3.3%), where the percentages are of those energies' mean size.", "series": ["Thermal ALD on Ru(0001) with O2, in which the metal's precursor changes", "Thermal ALD on Ru(0001) from Ru(CH2CHCH2)2(cod), in which the co-reactant changes", "Thermal ALD from Ru(CH2CHCH2)2(cod) and O2, in which the film or its face changes"], "conditions": "Ru(CH2CHCH2)2(cod) at 10 Pa for 2 s, then O2 at 100 Pa for 10 s, each followed by 5 s in vacuum.", "method": {"slab": "The slab was cut from the crystal at rev-vdW-DF2's lattice (a = 2.711, c = 4.276 Å), and is 6.4 Å thick, with its lowest 50% of atoms held.", "dft": "Plane-wave PAW DFT in our DFT code. Each adsorbed fragment and each step was calculated alone on a slab about 11 to 14 Å wide. Learned potentials proposed poses and paths, and rev-vdW-DF2 gave the structures and the adsorbates' harmonic vibrations. r²SCAN+rVV10, optB88-vdW and RPBE are single points on those. optB88-vdW is close kin to rev-vdW-DF2, so their agreement shows little. RPBE has no dispersion, and can leave a molecule unbound on those structures, which acts as a false barrier to its landing, so its kinetics means little for bulky precursors.", "network": "The steps were listed by rule: the loss of each ligand, the scissions of small fragments, chosen transfers of H and of ligands, and the ways to volatile products. A step outside that list may be faster. A metal complex or silane that any of our cycles doses is taken only in the pose in which it lands, even where a step makes it on the face. Some have a form that is lower by 0.2 to about 2 eV, so such a step can be far too slow. A larger ligand breaks down only by the one or two routes that a rough search with the learned potential PET-MAD found easiest, and takes H in one order. That choice matters: for one Ru precursor, adding other cycles' carbon fragments cut the growth 7 to 600 times, and the precursor's own deposition thousands of times.", "rates": "Harmonic transition-state theory, on the adsorbates' own modes less a saddle's lowest, with those under 50 cm⁻¹ raised to that, and ideal gases with their full entropy. There's no tunnelling, and equivalent paths count once. Diffusion and a molecule's landing in its adsorbed state are assumed to have no barrier. An atom joins or leaves a solid, with no barrier, as a bare adatom. On a flat face a lone one usually lies well above the solid, so the last ligand may leave more easily at a real step or island. A metal atom can also do so with one of the face's O, as at a kink, and in a further run with one halogen. Either can give etching, which may or may not be real. Where DFT's layers of a compound film's own elements, or of Al or Zn, gather into islands, atoms also pass straight between those and the solids, which can speed etching as well as growth, though a step's values are a lone adatom's. Other atoms first have to leave theirs.", "simulation": "Our own mean-field rate equations, with 15 sites a nm² and nothing fitted to measurements, ran from the clean face for up to 100 cycles. Residues can go on building up for thousands, so even a growth that isn't marked as still changing may later fall, or stop. By-products never return, one with a metal, Si or B but no C or H leaves no faster than its vapour pressure in that functional allows (where it isn't also a reactant, and the calculated solids and 100 Pa of O2 can make it up; RPBE's is often many powers of ten above the others', and can give false etching), and the face keeps its structure. In a cycle, residues stay on top and block the face, and a solid that their chemical potentials favour is only noted. The precursor was also run by itself, on the steps that all its cycles on this face share, and once more with its metal's carbides, nitrides, oxides and phosphides free to grow and one atomic layer of the film within reach. Any carbon of its own can also become graphite, with no barrier, in a third such run, and in no other. In those three its own O, and its N except on a nitride, are crowded as its other fragments are. No other solid has a surface of its own, so the model can miss the growth of an oxide that ends a real window. The cycles ended sooner only where they repeated exactly, or were very slow to integrate. Any others are marked as still changing if their deposit varied by over 5% plus 0.005 atoms a nm² in the last 30, unless they swing. A swing's mean can depend on the time steps. Bare foreign adatoms that are under 1e-20 a site name no solid, unless the face also holds islands of them, or bare carbon chains.", "crowding": "A fragment's binding weakens as in DFT's layers of it, or of one with the same two or more atoms other than H, and steeply beyond the densest, which a small cell can make too sharp for a large ligand. Any other, and NH3, is raised by the layer's spreading pressure times its van der Waals footprint, and if it's volatile by at most its binding. Any attraction in DFT's layers is left out, unless single atoms gather into islands. A gas with a calculated vapour pressure counts as volatile above 1e-4 Pa, a sharp switch that can itself start or stop the growth. Only this cycle's own layers lend their curves, so another cycle on this face may crowd the same fragment differently. A molecule that may lie on top of the layer takes almost no room, so one that evaporates slowly can pile up past a layer. A metal complex's saddle is raised as its reactants are, and any other by the mean of its two sides. There are no hydrogen bonds between unlike species, so NH3 and H2O are hindered too much. In 5678 of our rev-vdW-DF2 calculations of a fragment or a saddle in a layer of another, made after this rule was chosen, the mean rise was 0.52 eV, and 0.80 eV by this rule, whose mean error was 0.50 eV (77% of the rises' mean size). 40% of those layers were of O, CO, Cl or F, and 75% on pure metals. A full layer can jam, since a step's products need their whole size in it, which can give a false lack of growth. Growth can be very sensitive to those sizes: making one residue 7% smaller cut one cycle's a hundredfold, and giving fragments that differ only in H their own sizes, in place of one, moved some onsets by over 200 K, in several functionals alike. The model also assumes that H crowds only H, that bare metal atoms crowd only each other, that a co-reactant's own O, N, halogen, Si, B, Al or Zn species crowd only each other (but for O beside a halide or oxide precursor), and that all the rest crowd each other. In DFT's layers those groups do crowd each other. The assumption stands in for a real layer's defects and for reactions on top of it, so the groups' amounts can add up to more than a real face holds. One further run has a single group. Where a layer was calculated in two cells, and its lone fragment binds more strongly in the wider one than in the narrower, that gain is left out, as is any smaller repulsion."}, "checks_against_measurements": ["This model missed our pass mark against published processes (70% of each outcome right, and temperatures within 50 K, better than guessing their median and 75% in order). So did an earlier version, whose cases guided its changes. It ran at its own doses, on flat faces, and is fitted to no case, but wasn't built blind to any. Growth counted, self-limited or not, at any temperature that the paper tried, unless one foreign solid stayed favoured. The figures are rev-vdW-DF2's. Its new cases are too few for a pass. Of 6 processes that grew the metal, it grew it in 3, but all of those are just old cases with one more dose. In 6 that grew an oxide or a nitride, it grew no metal, but nothing else either. For 7 precursors, its temperatures of decomposition were a mean 219 K from the published ones (42% of the absolute temperature; +162 K with its sign), or 120 K (23%; +40 K) if their carbon can become graphite, against 85 K for guessing their median. Many of the published ones are only upper bounds, and one is disputed. On the old cases, which are no test of the changes, it grew the metal in 19 of the 24 that did (RPBE in 4, and rev-vdW-DF2 in 2 if every adsorbate crowds every other), and wrongly in 3 of the 11 that didn't. It was off by 78 K (16%; +58 K) in 18 lowest reported temperatures of growth, against 47 K for guessing, and by 267 K (50%; +255 K) in 8 of decomposition, or 126 K (24%; +37 K) with graphite, against 86 K. Temperatures outside 50 to 650 °C count as those ends, and without graphite 9 of the 15 precursors didn't decompose below 650 °C. Most of the processes that grew the metal burn the ligands of Ru, Rh or Ir, and none confirms the model's growth from a chloride, or of a silicide or an aluminide.", "Against the tabulated enthalpies of 26 whole reactions of 12 precursors (halides, carbonyls and RuO₄), for each molecule of precursor, the mean absolute error was 1.57 eV (47% of the mean size) in rev-vdW-DF2, 1.59 (47%) in r²SCAN+rVV10, 1.94 (57%) in optB88-vdW and 1.76 (52%) in RPBE. Every one was too far uphill in every method, so the methods' spread doesn't show this error. VASP repeated three of them in all but RPBE, and was a further 0.05 to 0.36 eV uphill (2% to 13% of the error). In rev-vdW-DF2, 93 differences between them of over 0.3 eV (5.1 on average) were 15% off, and 95% had the right sign. So rev-vdW-DF2 missed our pass mark (0.5 eV and 15%). For 3 that burn two precursors' ligands, the mean absolute error was 5.53 eV (8.9% of the mean size) in rev-vdW-DF2, 4.46 (7.1%) in r²SCAN+rVV10, 5.67 (9.1%) in optB88-vdW and 4.88 (7.8%) in RPBE. So rev-vdW-DF2 missed our pass mark (the same).", "Against 15 barriers of small molecules on Ru, Rh, Ir and NiAl, derived from measurements (three are those of functionals that match molecular beams, one of them RPBE), the mean absolute error was 0.41 eV (46% of the mean size) in rev-vdW-DF2, 0.50 (55%) in r²SCAN+rVV10, 0.35 (39%) in optB88-vdW and 0.16 (18%) in RPBE. On average rev-vdW-DF2 put the 7 from the gas 0.56 eV (77%) too low, the 5 splittings on the surface 0.29 eV (31%) too low and the 3 recombinations 0.28 eV (22%) too high. In rev-vdW-DF2, 29 differences between them of over 0.2 eV (0.87 on average) were 58% off, and 86% had the right sign. So rev-vdW-DF2 missed our pass mark (0.2 eV and 25%, with differences under 50% off and 85% right in sign). RPBE met it. Trends between faces are barely tested. No measured case had a halogen, a precursor or a large ligand, or was on Mo or a silicide.", "Against 9 binding energies of H, O and small molecules on Ru, Rh and Ir, derived from measurements, the mean absolute error was 0.33 eV (29% of the mean size) in rev-vdW-DF2, 0.49 (43%) in r²SCAN+rVV10, 0.33 (29%) in optB88-vdW and 0.29 (25%) in RPBE. In rev-vdW-DF2, all of them were too strong. RPBE's error is mostly that of NH₃ and two alkanes, which it binds too weakly or not at all. In rev-vdW-DF2, 7 differences between them of over 0.2 eV (0.61 on average) were 25% off, and 100% had the right sign. So rev-vdW-DF2 missed our pass mark (0.2 eV and 25%, with differences under 50% off and 85% right in sign). Trends between faces are barely tested. No measured case had a halogen, a precursor or a large ligand, or was on Mo or a compound."], "this_network": {"fragments": 116, "steps": {"with a saddle": 212, "with no saddle on their lowest proposed path": 3, "with an estimated top": 6}, "layers": 12}, "how_steps_are_given": "Each functional's list is the reaction energy and the barrier (electronic, in eV), and log10 of the rate constant per second at 200, 300 and 400 °C. All are for the bare face, and count from reactants that lie apart, so crowding changes them. A rate is the constant times each reactant's coverage, and a landing's is for one site at its dose's pressure. The bonds and the prefactor are rev-vdW-DF2's, and the prefactor goes with the electronic barrier at 300 °C. The lists of fastest steps rank only scissions, chosen transfers and desorption, and not additions or most other reverse steps, which may be faster.", "cycle": {"simulation": "rev-vdW-DF2's at 400 °C", "outcome": "self-limited growth", "its last cycle's balance for each Ru atom, to two figures, without traces but with side reactions, which an endless supply of gas can make huge": "Ru(CH2CHCH2)2(cod)(g) + 13 O2(g) → Ru(s) + 11 CO2(g) + 2.9 CO(g) + 10 H2(g) + 0.54 H2O(g)", "route": "One closed route along that cycle's net flows, for one unit of Ru. Others run beside it, so its net reaction needn't be the balance.", "net": {"reaction": "Ru(CH2CHCH2)2(cod)(g) + 14 O2(g) → Ru(s) + 14 CO2(g) + 11 H2(g)", "electronic energy, and free energy at 200, 300 and 400 °C with each gas at 1 bar, in eV": {"rev-vdW-DF2": [-54.74, -62.2, -63.41, -64.66], "r²SCAN+rVV10": [-53.25, -60.71, -61.92, -63.17], "optB88-vdW": [-55.07, -62.53, -63.74, -64.99], "RPBE": [-54.96, -62.43, -63.63, -64.88]}, "agreement": "The functionals agree on the sign at 300 °C, where they differ by up to 1.82 eV, or 3% of its mean size.", "by_other_methods": {"about": "Enthalpy at 298 K, partly from measurement. The gases and the solid's free atoms are in each method, in Gaussians, with rev-vdW-DF2's vibrations. The atoms condense by their elements' measured enthalpies of sublimation (CRC Handbook, 2000), and a compound forms from its elements in rev-vdW-DF2. It has no spin–orbit coupling, whose lowering of a heavy atom would put deposition further downhill. No rate or simulation uses it. Against the tabulated enthalpies of 12 reductions of gaseous halides and oxides by H₂, the mean absolute error was 0.46 eV (20% of the mean size) in ωB97M-V, 0.55 (23%) in ωB97M(2) and 0.35 (15%) in CCSD(T). So ωB97M-V missed our pass mark (0.5 eV and 15%). On the 26 reactions by which the slabs' methods were checked, the mean absolute error was 0.72 eV (21% of the mean size) in ωB97M-V, 0.85 (25%) in ωB97M(2) and 0.32 (9.4%) in CCSD(T). On the 3 that burn ligands, the mean absolute error was 1.68 eV (2.7% of the mean size) in ωB97M-V, 1.68 (2.7%) in ωB97M(2) and 0.32 (2.1%) in CCSD(T) (on the 1 that gave a value). No scored case had Rh or Ir.", "enthalpy_at_25_°C_eV": {"CCSD(T)": -58.71, "ωB97M-V": -58.1, "ωB97M(2)": -57.8}}}, "doses": [{"dose": "Ru(CH2CHCH2)2(cod)", "sum": "Ru(CH2CHCH2)2(cod)(g) → Ru(s) + 2 CCHCHC* + 9 H2(g) + 6 C*", "steps": [{"step": "Ru(CH2CHCH2)2(cod)(g) → Ru(CH2CHCH2)2(cod)*", "rev-vdW-DF2": [-1.47, 0.0, 3.7, 3.6, 3.6], "r²SCAN+rVV10": [-1.88, 0.0, 3.7, 3.6, 3.6], "optB88-vdW": [-1.45, 0.0, 3.7, 3.6, 3.6], "RPBE": [0.48, 0.48, -5.5, -4.6, -4.0]}, {"step": "Ru(CH2CHCH2)2(cod)* → Ru(CH2CHCH2)(CH2CHCH)(cod)* + H*", "rev-vdW-DF2": [-2.58, 0.21, 11.8, 12.0, 12.2], "r²SCAN+rVV10": [-2.92, 0.23, 11.6, 11.8, 12.0], "optB88-vdW": [-2.2, 0.25, 11.3, 11.6, 11.8], "RPBE": [-1.27, 0.24, 11.5, 11.7, 11.9], "bonds_at_the_saddle": "C–H 1.54 Å", "log10_prefactor": 13.8}, {"step": "Ru(CH2CHCH2)(CH2CHCH)(cod)* → Ru(CH2CHCH2)(cod)* + CH2CHCH*", "rev-vdW-DF2": [-0.14, 0.71, 6.0, 7.4, 8.3], "r²SCAN+rVV10": [-0.21, 0.73, 5.7, 7.2, 8.2], "optB88-vdW": [-0.05, 0.67, 6.4, 7.7, 8.6], "RPBE": [-0.31, 0.48, 8.5, 9.4, 10.1], "bonds_at_the_saddle": "Ru–C 2.96 Å", "log10_prefactor": 13.6}, {"step": "Ru(CH2CHCH2)(cod)* → Ru(cod)* + CH2CHCH2*", "rev-vdW-DF2": [-0.22, 0.23, 11.2, 11.7, 12.0], "r²SCAN+rVV10": [-0.25, 0.27, 10.8, 11.3, 11.7], "optB88-vdW": [-0.23, 0.16, 12.0, 12.3, 12.5], "RPBE": [-0.41, 0.08, 12.8, 13.0, 13.1], "bonds_at_the_saddle": "Ru–C 3.07 Å", "log10_prefactor": 13.7}, {"step": "Ru(cod)* → Ru(cyclo[CCH2CH2CHCHCH2CH2CH])* + H*", "rev-vdW-DF2": [-0.49, 0.21, 11.7, 11.9, 12.0], "r²SCAN+rVV10": [-0.56, 0.21, 11.7, 11.9, 12.0], "optB88-vdW": [-0.36, 0.32, 10.6, 11.0, 11.2], "RPBE": [-0.09, 0.35, 10.3, 10.7, 11.0], "bonds_at_the_saddle": "C–H 1.53 Å", "log10_prefactor": 13.7}, {"step": "Ru(cyclo[CCH2CH2CHCHCH2CH2CH])* → Ru* + cyclo[CCH2CH2CHCHCH2CH2CH]*", "note": "Its top isn't a converged saddle, but is held where a learned potential's was.", "rev-vdW-DF2": [-0.08, 1.02, 2.7, 4.5, 5.8], "r²SCAN+rVV10": [-0.18, 1.01, 2.8, 4.5, 5.8], "optB88-vdW": [0.08, 1.02, 2.7, 4.5, 5.8], "RPBE": [0.38, 1.38, -1.1, 1.3, 3.1], "log10_prefactor": 13.4}, {"step": "cyclo[CCH2CH2CHCHCH2CH2CH]* → cyclo[CCCH2CH2CHCHCH2CH2]* + H*", "rev-vdW-DF2": [-0.56, 0.07, 13.0, 13.1, 13.1], "r²SCAN+rVV10": [-0.59, 0.08, 13.0, 13.1, 13.1], "optB88-vdW": [-0.55, 0.08, 13.0, 13.1, 13.1], "RPBE": [-0.55, 0.06, 13.0, 13.1, 13.1], "bonds_at_the_saddle": "C–H 1.49 Å", "log10_prefactor": 13.7}, {"step": "cyclo[CCCH2CH2CHCHCH2CH2]* → cyclo[CCCH2CH2CHCHCH2CH]* + H*", "rev-vdW-DF2": [-0.34, 0.29, 11.2, 11.5, 11.8], "r²SCAN+rVV10": [-0.36, 0.3, 11.1, 11.4, 11.7], "optB88-vdW": [-0.2, 0.44, 9.6, 10.2, 10.7], "RPBE": [-0.14, 0.49, 9.1, 9.8, 10.3], "bonds_at_the_saddle": "C–H 1.57 Å", "log10_prefactor": 14.1}, {"step": "cyclo[CCCH2CH2CHCHCH2CH]* → cyclo[CCCH2CH2CCHCH2CH]* + H*", "rev-vdW-DF2": [-0.15, 0.31, 11.0, 11.4, 11.7], "r²SCAN+rVV10": [-0.15, 0.32, 10.8, 11.3, 11.6], "optB88-vdW": [-0.11, 0.34, 10.6, 11.1, 11.4], "RPBE": [-0.08, 0.37, 10.3, 10.9, 11.2], "bonds_at_the_saddle": "C–H 1.64 Å", "log10_prefactor": 14.1}, {"step": "cyclo[CCCH2CH2CCHCH2CH]* → cyclo[CCCH2CH2CCCH2CH]* + H*", "rev-vdW-DF2": [-0.38, 0.26, 11.3, 11.7, 11.9], "r²SCAN+rVV10": [-0.47, 0.22, 11.8, 12.1, 12.3], "optB88-vdW": [-0.32, 0.32, 10.7, 11.2, 11.5], "RPBE": [-0.32, 0.32, 10.8, 11.2, 11.5], "bonds_at_the_saddle": "C–H 1.50 Å", "log10_prefactor": 14.0}, {"step": "cyclo[CCCH2CH2CCCH2CH]* → CCH2CH2CCCH2CHC*", "rev-vdW-DF2": [-0.95, 0.44, 8.4, 9.2, 9.7], "r²SCAN+rVV10": [-1.05, 0.43, 8.5, 9.3, 9.8], "optB88-vdW": [-0.97, 0.46, 8.2, 9.0, 9.6], "RPBE": [-1.09, 0.41, 8.7, 9.4, 9.9], "bonds_at_the_saddle": "C–C 1.92 Å", "log10_prefactor": 13.0}, {"step": "CCH2CH2CCCH2CHC* → CCH2CH2CCCHCHC* + H*", "rev-vdW-DF2": [-0.16, 0.68, 7.8, 8.8, 9.5], "r²SCAN+rVV10": [-0.22, 0.69, 7.8, 8.8, 9.5], "optB88-vdW": [-0.06, 0.84, 6.2, 7.4, 8.4], "RPBE": [-0.02, 0.82, 6.4, 7.6, 8.5], "bonds_at_the_saddle": "C–H 1.55 Å", "log10_prefactor": 14.8}, {"step": "CCH2CH2CCCHCHC* → CCHCH2CCCHCHC* + H*", "rev-vdW-DF2": [-0.14, 0.5, 8.7, 9.5, 10.0], "r²SCAN+rVV10": [-0.2, 0.46, 9.1, 9.8, 10.3], "optB88-vdW": [-0.07, 0.58, 7.8, 8.8, 9.4], "RPBE": [0.02, 0.67, 6.9, 8.0, 8.7], "bonds_at_the_saddle": "C–H 1.56 Å", "log10_prefactor": 13.9}, {"step": "CCHCH2CCCHCHC* → CCH2CHC* + CCHCHC*", "rev-vdW-DF2": [-0.5, 0.86, 4.6, 6.2, 7.2], "r²SCAN+rVV10": [-0.59, 0.9, 4.2, 5.8, 6.9], "optB88-vdW": [-0.45, 0.92, 4.1, 5.7, 6.8], "RPBE": [-0.54, 0.88, 4.4, 6.0, 7.0], "bonds_at_the_saddle": "C–C 1.90 Å", "log10_prefactor": 13.7}, {"step": "CCH2CHC* → CCHCHC* + H*", "rev-vdW-DF2": [-0.41, 0.36, 10.3, 10.8, 11.1], "r²SCAN+rVV10": [-0.47, 0.34, 10.6, 11.0, 11.3], "optB88-vdW": [-0.33, 0.46, 9.3, 9.9, 10.4], "RPBE": [-0.29, 0.48, 9.1, 9.8, 10.3], "bonds_at_the_saddle": "C–H 1.50 Å", "log10_prefactor": 14.0}, {"step": "CH2CHCH2* → CH2CHCH* + H*", "rev-vdW-DF2": [-0.32, 0.31, 10.7, 11.1, 11.4], "r²SCAN+rVV10": [-0.4, 0.27, 11.1, 11.4, 11.7], "optB88-vdW": [-0.25, 0.38, 10.0, 10.5, 10.9], "RPBE": [-0.26, 0.36, 10.2, 10.7, 11.0], "bonds_at_the_saddle": "C–H 1.56 Å", "log10_prefactor": 13.8}, {"step": "CH2CHCH* → CH2CHC* + H*", "times": "2", "rev-vdW-DF2": [-0.35, 0.23, 11.4, 11.7, 11.9], "r²SCAN+rVV10": [-0.4, 0.23, 11.4, 11.7, 12.0], "optB88-vdW": [-0.33, 0.25, 11.2, 11.5, 11.8], "RPBE": [-0.34, 0.23, 11.4, 11.7, 11.9], "bonds_at_the_saddle": "C–H 1.57 Å", "log10_prefactor": 13.8}, {"step": "CH2CHC* → CHCHC* + H*", "times": "2", "rev-vdW-DF2": [-0.23, 0.33, 10.7, 11.1, 11.4], "r²SCAN+rVV10": [-0.26, 0.33, 10.7, 11.1, 11.4], "optB88-vdW": [-0.18, 0.38, 10.1, 10.7, 11.0], "RPBE": [-0.17, 0.38, 10.1, 10.7, 11.1], "bonds_at_the_saddle": "C–H 1.59 Å", "log10_prefactor": 14.0}, {"step": "CHCHC* → CCHC* + H*", "times": "2", "rev-vdW-DF2": [0.09, 0.65, 7.6, 8.6, 9.3], "r²SCAN+rVV10": [0.06, 0.66, 7.5, 8.5, 9.2], "optB88-vdW": [0.17, 0.73, 6.7, 7.9, 8.7], "RPBE": [0.14, 0.7, 7.0, 8.1, 8.9], "bonds_at_the_saddle": "C–H 1.67 Å", "log10_prefactor": 14.3}, {"step": "CCHC* → CHC* + C*", "times": "2", "rev-vdW-DF2": [-0.33, 0.91, 4.3, 5.9, 7.1], "r²SCAN+rVV10": [-0.47, 0.86, 4.7, 6.3, 7.4], "optB88-vdW": [-0.3, 0.95, 3.9, 5.6, 6.8], "RPBE": [-0.27, 0.96, 3.7, 5.5, 6.7], "bonds_at_the_saddle": "C–C 1.90 Å", "log10_prefactor": 13.9}, {"step": "CHC* → CH* + C*", "times": "2", "rev-vdW-DF2": [-0.3, 1.04, 2.1, 3.9, 5.3], "r²SCAN+rVV10": [-0.41, 1.07, 1.8, 3.7, 5.1], "optB88-vdW": [-0.32, 1.03, 2.2, 4.0, 5.4], "RPBE": [-0.26, 1.05, 2.0, 3.9, 5.2], "bonds_at_the_saddle": "C–C 2.12 Å", "log10_prefactor": 13.1}, {"step": "CH* → C* + H*", "times": "2", "rev-vdW-DF2": [0.05, 0.84, 5.2, 6.6, 7.6], "r²SCAN+rVV10": [-0.04, 0.82, 5.4, 6.8, 7.8], "optB88-vdW": [0.11, 0.9, 4.6, 6.1, 7.2], "RPBE": [0.12, 0.9, 4.7, 6.2, 7.2], "bonds_at_the_saddle": "C–H 1.62 Å", "log10_prefactor": 14.1}, {"step": "2 H* → H2*, with no saddle by assumption", "times": "9", "note": "Many starts of H2* fell apart as they relaxed on the learned potential PET-MAD, so the simulation lets it split and rejoin with no saddle, beside any path that has one. DFT didn't test that.", "reaction_energy_eV": {"rev-vdW-DF2": 0.71, "r²SCAN+rVV10": 0.77, "optB88-vdW": 0.67, "RPBE": 0.66}}, {"step": "H2* → H2(g)", "times": "9", "rev-vdW-DF2": [0.52, 0.52, 9.1, 9.9, 10.5], "r²SCAN+rVV10": [0.69, 0.69, 7.3, 8.5, 9.3], "optB88-vdW": [0.44, 0.44, 9.9, 10.6, 11.1], "RPBE": [0.28, 0.28, 11.6, 12.0, 12.3], "log10_prefactor": 14.5}, {"step": "Ru* → Ru(s)", "reaction_energy_eV": {"rev-vdW-DF2": -1.34, "r²SCAN+rVV10": -1.37, "optB88-vdW": -1.26, "RPBE": -1.24}}]}, {"dose": "O2", "sum": "2 CCHCHC* + 14 O2(g) + 6 C* → 14 CO2(g) + 2 H2(g)", "steps": [{"step": "CCHCHC* → CHCHC* + C*", "times": "2", "rev-vdW-DF2": [0.28, 1.3, -0.4, 1.9, 3.6], "r²SCAN+rVV10": [0.14, 1.3, -0.4, 2.0, 3.6], "optB88-vdW": [0.3, 1.33, -0.7, 1.7, 3.4], "RPBE": [0.34, 1.35, -1.0, 1.5, 3.2], "bonds_at_the_saddle": "C–C 2.00 Å", "log10_prefactor": 13.4}, {"step": "CHCHC* → CCHC* + H*", "times": "2", "values": "as above"}, {"step": "CCHC* → CHC* + C*", "times": "2", "values": "as above"}, {"step": "O2(g) → O2*", "times": "14", "rev-vdW-DF2": [-1.0, 0.0, 5.2, 5.1, 5.1], "r²SCAN+rVV10": [-0.82, 0.0, 5.2, 5.1, 5.1], "optB88-vdW": [-1.02, 0.0, 5.2, 5.1, 5.1], "RPBE": [-0.36, 0.0, 5.2, 5.0, 4.7]}, {"step": "CHC* → CH* + C*", "times": "2", "values": "as above"}, {"step": "O2* → 2 O*, with no saddle by assumption", "times": "14", "note": "Many starts of O2* fell apart as they relaxed on the learned potential PET-MAD, so the simulation lets it split and rejoin with no saddle, beside any path that has one. DFT didn't test that.", "reaction_energy_eV": {"rev-vdW-DF2": -5.12, "r²SCAN+rVV10": -5.59, "optB88-vdW": -5.11, "RPBE": -4.73}}, {"step": "CH* → C* + H*", "times": "2", "values": "as above"}, {"step": "C* + O* → CO*", "times": "14", "rev-vdW-DF2": [0.25, 2.28, -10.4, -6.1, -3.2], "r²SCAN+rVV10": [0.44, 2.51, -12.7, -8.1, -4.8], "optB88-vdW": [0.18, 2.3, -10.6, -6.3, -3.3], "RPBE": [-0.21, 2.21, -9.6, -5.5, -2.6], "bonds_at_the_saddle": "C–O 1.77 Å", "log10_prefactor": 13.9}, {"step": "CO* + O* → CO2*", "times": "14", "rev-vdW-DF2": [1.39, 1.67, -4.9, -1.8, 0.4], "r²SCAN+rVV10": [1.45, 1.85, -6.7, -3.3, -0.9], "optB88-vdW": [1.46, 1.68, -5.0, -1.9, 0.3], "RPBE": [1.5, 1.68, -4.9, -1.8, 0.3], "bonds_at_the_saddle": "O–C 1.69 Å", "log10_prefactor": 12.9}, {"step": "CO2* → CO2(g)", "times": "14", "rev-vdW-DF2": [0.5, 0.5, 10.9, 11.8, 12.4], "r²SCAN+rVV10": [0.74, 0.74, 8.3, 9.7, 10.6], "optB88-vdW": [0.45, 0.45, 11.4, 12.2, 12.8], "RPBE": [-0.37, 0.0, 13.0, 13.1, 13.1], "log10_prefactor": 16.2}, {"step": "2 H* → H2*, with no saddle by assumption", "times": "2", "values": "as above"}, {"step": "H2* → H2(g)", "times": "2", "values": "as above"}]}]}, "competing_reactions": {"fastest_steps_of_each_reactant_and_ligand": {"Ru(CH2CHCH2)2(cod)*": [{"step": "Ru(CH2CHCH2)2(cod)* → Ru(CH2CHCH2)(CH2CCH2)(cod)* + H*", "rev-vdW-DF2": [-2.12, 0.35, 11.9, 12.1, 12.3], "r²SCAN+rVV10": [-2.43, 0.32, 12.2, 12.4, 12.5], "optB88-vdW": [-1.65, 0.52, 10.1, 10.6, 11.0], "RPBE": [-0.76, 1.12, 3.8, 5.4, 6.5], "bonds_at_the_saddle": "C–H 1.38 Å", "log10_prefactor": 15.2}, {"step": "Ru(CH2CHCH2)2(cod)* → Ru(CH2CHCH2)(CH2CHCH)(cod)* + H*", "values": "as above"}, {"step": "Ru(CH2CHCH2)2(cod)* → Ru(CH2CHCH2)(cod)* + CH2CHCH2*", "note": "Its top isn't a converged saddle, but is held where a learned potential's was.", "rev-vdW-DF2": [-2.39, 0.43, 9.5, 10.2, 10.7], "r²SCAN+rVV10": [-2.73, 0.46, 9.3, 10.0, 10.5], "optB88-vdW": [-2.0, 0.44, 9.5, 10.2, 10.7], "RPBE": [-1.31, 0.44, 9.5, 10.2, 10.7], "log10_prefactor": 14.0}, {"step": "Ru(CH2CHCH2)2(cod)* → Ru(CH2CHCH2)2(cod)(g)", "rev-vdW-DF2": [1.47, 1.47, 1.4, 4.2, 6.1], "r²SCAN+rVV10": [1.88, 1.88, -3.0, 0.6, 3.0], "optB88-vdW": [1.45, 1.45, 1.6, 4.3, 6.2], "RPBE": [-0.48, 0.0, 13.0, 13.1, 13.1], "log10_prefactor": 17.1}], "O2*": [{"step": "O2* → 2 O*", "note": "Its lowest proposed path had no saddle. Any further barrier is the height of a pose on that path over the lowest one.", "rev-vdW-DF2": [-5.12, 0.0, 13.0, 13.1, 13.1], "r²SCAN+rVV10": [-5.59, 0.0, 13.0, 13.1, 13.1], "optB88-vdW": [-5.11, 0.0, 13.0, 13.1, 13.1], "RPBE": [-4.73, 0.0, 13.0, 13.1, 13.1], "log10_prefactor": 13.1}, {"step": "O2* → O2(g)", "rev-vdW-DF2": [1.0, 1.0, 5.8, 7.5, 8.7], "r²SCAN+rVV10": [0.82, 0.82, 7.7, 9.1, 10.1], "optB88-vdW": [1.02, 1.02, 5.5, 7.3, 8.5], "RPBE": [0.36, 0.36, 12.6, 13.1, 13.1], "log10_prefactor": 16.3}], "CH2CHCH2*": [{"step": "CH2CHCH2* → CH2CHCH* + H*", "values": "as above"}, {"step": "CH2CHCH2* → CH2CCH2* + H*", "rev-vdW-DF2": [-0.11, 0.4, 9.6, 10.3, 10.7], "r²SCAN+rVV10": [-0.1, 0.45, 9.2, 9.9, 10.4], "optB88-vdW": [-0.12, 0.36, 10.1, 10.7, 11.1], "RPBE": [-0.14, 0.32, 10.5, 11.0, 11.3], "bonds_at_the_saddle": "C–H 1.62 Å", "log10_prefactor": 13.8}, {"step": "CH2CHCH2* + O* → CH2CHCH* + OH*", "rev-vdW-DF2": [0.41, 1.46, -1.2, 1.3, 3.1], "r²SCAN+rVV10": [0.41, 1.53, -2.0, 0.7, 2.5], "optB88-vdW": [0.45, 1.53, -1.9, 0.7, 2.6], "RPBE": [0.4, 1.48, -1.5, 1.1, 2.9], "bonds_at_the_saddle": "C–H 1.48 Å, H–O 1.28 Å", "log10_prefactor": 14.1}], "cod*": [{"step": "cod* → cyclo[CCH2CH2CHCHCH2CH2CH]* + H*", "rev-vdW-DF2": [-0.43, 0.15, 12.5, 12.6, 12.7], "r²SCAN+rVV10": [-0.47, 0.15, 12.5, 12.6, 12.7], "optB88-vdW": [-0.38, 0.2, 12.0, 12.2, 12.4], "RPBE": [-0.34, 0.22, 11.8, 12.0, 12.2], "bonds_at_the_saddle": "C–H 1.54 Å", "log10_prefactor": 14.0}, {"step": "cod* + O* → cyclo[CCH2CH2CHCHCH2CH2CH]* + OH*", "rev-vdW-DF2": [0.3, 1.26, 1.0, 3.1, 4.7], "r²SCAN+rVV10": [0.33, 1.35, -0.1, 2.3, 4.0], "optB88-vdW": [0.32, 1.28, 0.7, 2.9, 4.5], "RPBE": [0.33, 1.28, 0.7, 2.9, 4.5], "bonds_at_the_saddle": "C–H 1.47 Å, H–O 1.27 Å", "log10_prefactor": 14.2}, {"step": "cod* → cod(g)", "rev-vdW-DF2": [2.36, 2.36, -7.3, -2.7, 0.5], "r²SCAN+rVV10": [2.85, 2.85, -12.5, -7.0, -3.1], "optB88-vdW": [2.04, 2.04, -3.9, 0.2, 3.0], "RPBE": [0.11, 0.11, 13.0, 13.1, 13.1], "log10_prefactor": 18.1}]}, "the_precursor_alone": {"about": "One dose and purge of the precursor on the clean face at 400 °C, in rev-vdW-DF2's simulation.", "gases_given_off_less_taken_up_per_nm2": {"H2(g)": 9.4, "Ru(CH2CHCH2)2(cod)(g)": -1.2}, "left_on_each_nm2": {"CCHCHC*": 4.4}, "one_of_its_routes": "Ru(CH2CHCH2)2(cod)(g) → Ru(s) + 7/2 CCHCHC* + 15/2 H2(g)", "steps": [{"step": "Ru(CH2CHCH2)2(cod)(g) → Ru(CH2CHCH2)2(cod)*", "values": "as above"}, {"step": "Ru(CH2CHCH2)2(cod)* → Ru(CH2CHCH2)(CH2CCH2)(cod)* + H*", "times": "1/2", "values": "as above"}, {"step": "Ru(CH2CHCH2)2(cod)* → Ru(CH2CHCH2)(CH2CHCH)(cod)* + H*", "times": "1/2", "values": "as above"}, {"step": "Ru(CH2CHCH2)(CH2CCH2)(cod)* → Ru(CH2CHCH2)(cod)* + CH2CCH2*", "times": "1/2", "rev-vdW-DF2": [-0.38, 0.45, 7.4, 8.4, 9.1], "r²SCAN+rVV10": [-0.39, 0.52, 6.7, 7.8, 8.6], "optB88-vdW": [-0.46, 0.32, 8.9, 9.6, 10.1], "RPBE": [-0.69, 0.3, 9.0, 9.7, 10.2], "bonds_at_the_saddle": "Ru–C 3.10 Å", "log10_prefactor": 12.4}, {"step": "Ru(CH2CHCH2)(CH2CHCH)(cod)* → Ru(CH2CHCH2)(cod)* + CH2CHCH*", "times": "1/2", "values": "as above"}, {"step": "Ru(CH2CHCH2)(cod)* → Ru(cod)* + CH2CHCH2*", "values": "as above"}, {"step": "Ru(cod)* → Ru(cyclo[CCH2CH2CHCHCH2CH2CH])* + H*", "values": "as above"}, {"step": "Ru(cyclo[CCH2CH2CHCHCH2CH2CH])* → Ru* + cyclo[CCH2CH2CHCHCH2CH2CH]*", "values": "as above"}, {"step": "cyclo[CCH2CH2CHCHCH2CH2CH]* → cyclo[CCCH2CH2CHCHCH2CH2]* + H*", "values": "as above"}, {"step": "cyclo[CCCH2CH2CHCHCH2CH2]* → cyclo[CCCH2CH2CHCHCH2CH]* + H*", "values": "as above"}, {"step": "cyclo[CCCH2CH2CHCHCH2CH]* → cyclo[CCCH2CH2CCHCH2CH]* + H*", "values": "as above"}, {"step": "cyclo[CCCH2CH2CCHCH2CH]* → cyclo[CCCH2CH2CCCH2CH]* + H*", "values": "as above"}, {"step": "cyclo[CCCH2CH2CCCH2CH]* → CCH2CH2CCCH2CHC*", "values": "as above"}, {"step": "CCH2CH2CCCH2CHC* → CCH2CH2CCCHCHC* + H*", "values": "as above"}, {"step": "CCH2CH2CCCHCHC* → CCHCH2CCCHCHC* + H*", "values": "as above"}, {"step": "CCHCH2CCCHCHC* → CCH2CHC* + CCHCHC*", "values": "as above"}, {"step": "CCH2CHC* → CCHCHC* + H*", "values": "as above"}, {"step": "CH2CHCH2* → CH2CHCH* + H*", "values": "as above"}, {"step": "CH2CCH2* → CH2CCH* + H*", "times": "1/2", "rev-vdW-DF2": [-0.5, 0.41, 9.6, 10.2, 10.7], "r²SCAN+rVV10": [-0.56, 0.44, 9.4, 10.0, 10.5], "optB88-vdW": [-0.38, 0.46, 9.1, 9.8, 10.3], "RPBE": [-0.44, 0.44, 9.3, 10.0, 10.4], "bonds_at_the_saddle": "C–H 1.62 Å", "log10_prefactor": 13.8}, {"step": "CH2CHCH* → CH2CHC* + H*", "times": "3/2", "values": "as above"}, {"step": "CH2CCH* → CH2C* + CH*", "times": "1/2", "rev-vdW-DF2": [-0.5, 0.78, 4.8, 6.2, 7.2], "r²SCAN+rVV10": [-0.6, 0.8, 4.5, 6.0, 7.0], "optB88-vdW": [-0.54, 0.76, 5.0, 6.4, 7.4], "RPBE": [-0.48, 0.77, 4.9, 6.3, 7.3], "bonds_at_the_saddle": "C–C 2.04 Å", "log10_prefactor": 13.1}, {"step": "CH2CHC* → CHCHC* + H*", "times": "3/2", "values": "as above"}, {"step": "CH2C* → CHC* + H*", "times": "1/2", "rev-vdW-DF2": [-0.1, 0.81, 6.2, 7.5, 8.4], "r²SCAN+rVV10": [-0.18, 0.77, 6.6, 7.8, 8.7], "optB88-vdW": [0.03, 0.94, 4.8, 6.3, 7.4], "RPBE": [0.05, 0.93, 4.9, 6.4, 7.4], "bonds_at_the_saddle": "C–H 1.48 Å", "log10_prefactor": 14.6}, {"step": "CHC* → CH* + C*", "times": "1/2", "values": "as above"}, {"step": "CH* → C* + H*", "values": "as above"}, {"step": "CHCHC* + C* → CCHCHC*", "times": "3/2", "rev-vdW-DF2": [-0.28, 1.02, 2.0, 3.9, 5.3], "r²SCAN+rVV10": [-0.14, 1.16, 0.5, 2.7, 4.2], "optB88-vdW": [-0.3, 1.04, 1.8, 3.8, 5.1], "RPBE": [-0.34, 1.01, 2.1, 4.0, 5.4], "bonds_at_the_saddle": "C–C 2.00 Å", "log10_prefactor": 12.9}, {"step": "2 H* → H2*, with no saddle by assumption", "times": "15/2", "values": "as above"}, {"step": "H2* → H2(g)", "times": "15/2", "values": "as above"}, {"step": "Ru* → Ru(s)", "values": "as above"}]}, "by_thermodynamics": {"about": "Each reactant's most favourable overall reaction by itself or with the film, whatever its rate, among the calculated solids and this network's gases, by rev-vdW-DF2's free energy at 300 °C.", "Ru(CH2CHCH2)2(cod)": {"reaction": "Ru(CH2CHCH2)2(cod)(g) → Ru(s) + 17/2 C(s) + 11/2 CH4(g)", "electronic energy, and free energy at 200, 300 and 400 °C with each gas at 1 bar, in eV": {"rev-vdW-DF2": [-6.22, -9.61, -10.24, -10.86], "r²SCAN+rVV10": [-6.38, -9.77, -10.4, -11.01], "optB88-vdW": [-6.31, -9.7, -10.33, -10.94], "RPBE": [-6.24, -9.63, -10.26, -10.87]}, "agreement": "The functionals agree on the sign at 300 °C, where they differ by up to 0.16 eV, or 2% of its mean size."}, "O2": {"reaction": "Ru(s) + O2(g) → RuO2(s)", "electronic energy, and free energy at 200, 300 and 400 °C with each gas at 1 bar, in eV": {"rev-vdW-DF2": [-3.52, -2.56, -2.37, -2.18], "r²SCAN+rVV10": [-3.73, -2.77, -2.58, -2.4], "optB88-vdW": [-3.79, -2.83, -2.64, -2.45], "RPBE": [-2.5, -1.54, -1.35, -1.16]}, "agreement": "The functionals agree on the sign at 300 °C, where they differ by up to 1.29 eV, or 58% of its mean size."}}, "decomposition_in_the_gas": {"method": "Single points in Gaussian bases in our DFT code, on PBE0-D3(BJ) structures, for the single steps that a search with the learned potential OrbMol-v2 found likeliest. Saddles have transition-state theory's rates, and bonds that break without one a ceiling, from rejoining at every collision. The rates are for 10 Pa of the vapour in 100 Pa of N2, and are forward ones alone, so less is lost where the products rejoin. Surfaces, chains and routes of several steps aren't counted, and can be far faster. Against 5 measured rates of silanes' and aluminium alkyls' eliminations at high pressure, the rates were off by a mean factor of 18.1 in ωB97M-V, 19.8 in PBE0-D3(BJ) and 86.0 in r²SCAN-D4. As free-energy barriers, in ωB97M-V, 8 differences between them of over 0.2 eV (0.68 on average) were 29% off, and 100% had the right sign. So ωB97M-V missed our pass mark (tenfold, with differences under 50% off and 85% right in sign). No transition metal's rate was checked, nor the slowing at low pressure. These rates aren't in the simulation.", "Ru(CH2CHCH2)2(cod)": {"fastest_at_400_°C": "Ru(CH2CHCH2)2(cod) → Ru(CH2CHCH2)2 + cod", "doubts": ["A cyclic diene can pass its hydrogens to the metal and on to another ligand, or lose them as H2, in several steps, which the total lacks.", "Some of these results are doubtful; see the notes after them."], "log10 of a ceiling on the calculated channels' forward rate per second at 200, 300 and 400 °C": {"ωB97M-V": [-3.5, 0.9, 3.9], "PBE0-D3(BJ)": [-3.3, 1.1, 4.2], "r²SCAN-D4": [-2.5, 1.7, 4.6], "ωB97M(2)": [-7.9, -2.9, 0.6], "CCSD(T)": [-6.0, -1.3, 2.0]}, "notes_on_the_results": {"doubts": ["ωB97M-V's energy of Ru(CH2CHCH2)2(cod) → Ru(CH2CHCH2)2 + cod is 29 kJ/mol below CCSD(T)'s 273 (both electronic), so the main value is unsure.", "The energy of Ru(CH2CHCH2)2(cod) → Ru(CH2CHCH2)2 + cod by ωB97M(2) lies 37 kJ/mol outside the other functionals' 244 to 254 (all electronic). Either side may be wrong."]}}, "O2": {"fastest_at_400_°C": "O2 → 2 O", "log10 of a ceiling on the calculated channels' forward rate per second at 200, 300 and 400 °C": {"ωB97M-V": [-48.3, -38.7, -32.0], "PBE0-D3(BJ)": [-49.1, -39.4, -32.5], "r²SCAN-D4": [-51.4, -41.2, -34.1], "ωB97M(2)": [-47.9, -38.4, -31.7], "CCSD(T)": [-45.8, -36.6, -30.2]}}}}, "simulated_growth": {"about": "Simulated every 25 °C. Growth is the metal's atoms a nm² in the last cycle, and counts from 0.15. It's unlimited, as in chemical vapour deposition, if it's over 30 or if a dose of the precursor by itself still deposits over a quarter as much after 200 to 1,900 s of it, on the shared steps, which lack any traps or routes that this cycle's add. That deposit may then still be changing, by tenfold or more. What one reactant deposits otherwise is named at about that share, and etching is a net loss of the metal. Such rates assume an endless supply of gas. Self-limited growth needn't be saturated, since the cycle may clear the residues that stop a reactant by itself. A window is where growth is self-limited, the metal's share of the deposit is within 9 at.% of the film's, the precursor doesn't go on depositing with its residues, and no foreign solid is named. One is named only if it's favoured at the end of every dose (in unlimited growth, of the precursor's), among the elements and the incomplete set of compounds, nearly all binary, that were calculated. The face also has to hold over one atom a nm² of each of its foreign elements, even if only in whole ligands, so a solid may be favoured within a window too. Of several, the one that gains most for each of its atoms is named, though another may be more stable. Where the cycles swing, and no solid passes that test in all of them, one that passes it in over half of them is named. All four functionals put every checked deposition from a halide, a carbonyl or RuO4 too far uphill, by about half of its enthalpy's mean size, so a lack of growth, or etching, may be false even where they agree.", "doubt": "The precursor's carbon has no sink in the model's main runs, so any that stays shuts the face, and limits the growth by assumption. A lack of deposition by the precursor alone, or a window's upper end, is therefore no sign that it's stable. In the other limit, if its carbon can also become graphite with no barrier, which may be too easy, the precursor alone first goes on depositing at 350 °C in rev-vdW-DF2. Only bare C atoms and chains become graphite, so any other fragments can jam the face, and delay that by over 100 K. RuO2 leaves as fast as its vapour pressure in the model allows at 500 °C in RPBE. That rate is an upper bound, and the pressure can be several powers of ten off, so any etching, onset or end of growth there is unsure. At 350 to 375 °C in rev-vdW-DF2; 400 °C in optB88-vdW the cycles don't settle, but swing, and their mean is given. Such swings need the model's uniform layer, and may not be real. Up to 400 °C the film is etched as RuO4 in only some functionals (350 to 400 °C in RPBE), so that may be their error. Whether rev-vdW-DF2 has a window rests on which adsorbates are assumed to crowd each other.", "rev-vdW-DF2": {"outcomes": {"50 to 350 °C": "no growth of Ru, with solid RuO2 favoured", "375 °C": "self-limited growth, with solid C favoured", "400 to 650 °C": "self-limited growth"}, "°C": [100, 150, 200, 250, 300, 350, 400], "Ru in a cycle": [0, 0, 0, 0, 0, 0.04, 1.4], "Ru from the precursor alone, with no sink for its carbon": [0, 0, 0, 0, 0, 0, 0], "Ru from the precursor alone, if its residues can form solids, and its carbon graphite, with no barrier": [0.02, 0, 0, 0, 0, 2.2, 2.2], "where_the_layer_swings_from_cycle_to_cycle_so_that_the_last_ones'_mean_is_given": "350 to 375 °C", "C left in broken ligands by its first dose": [15, 17, 17, 18, 18, 18, 18], "at_350_°C_where_the_cycles_give_no_growth": {"left_on_each_nm2": {"O*": 16, "CCHCHC*": 4.3}}}, "r²SCAN+rVV10": {"outcomes": {"50 to 275 °C": "no growth of Ru, with solid RuO2 favoured", "300 to 425 °C": "no growth of Ru, with solid C favoured", "450 °C": "self-limited growth, with solid RuO2 favoured", "475 to 650 °C": "self-limited growth"}, "°C": [100, 150, 200, 250, 300, 350, 400], "Ru in a cycle": [0, 0, 0, 0, 0, 0, 0], "Ru from the precursor alone, with no sink for its carbon": [0, 0, 0, 0, 0, 0, 0], "Ru from the precursor alone, if its residues can form solids, and its carbon graphite, with no barrier": [0.0094, 0, 0, 0, 0, 0, 2.2], "where_the_layer_swings_from_cycle_to_cycle_so_that_the_last_ones'_mean_is_given": "450 °C", "C left in broken ligands by its first dose": [15, 17, 17, 17, 18, 18, 18], "at_400_°C_where_the_cycles_give_no_growth": {"left_on_each_nm2": {"O*": 16, "CCHCHC*": 4.4}}}, "optB88-vdW": {"outcomes": {"50 to 375 °C": "no growth of Ru, with solid RuO2 favoured", "400 °C": "self-limited growth, with solid C favoured", "425 to 650 °C": "self-limited growth"}, "°C": [100, 150, 200, 250, 300, 350, 400], "Ru in a cycle": [0, 0, 0, 0, 0, 0, 0.65], "Ru from the precursor alone, with no sink for its carbon": [0, 0, 0, 0, 0, 0, 0], "Ru from the precursor alone, if its residues can form solids, and its carbon graphite, with no barrier": [0, 0, 0, 0, 0, 2.2, 2.3], "still_changing_in_the_last_cycle": "375 °C", "where_the_layer_swings_from_cycle_to_cycle_so_that_the_last_ones'_mean_is_given": "400 °C", "C left in broken ligands by its first dose": [16, 17, 17, 18, 18, 18, 18], "at_375_°C_where_the_cycles_give_no_growth": {"left_on_each_nm2": {"O*": 16, "CCHCHC*": 4.4}}}, "RPBE": {"outcomes": {"50 to 325 °C": "no growth of Ru, with solid RuO2 favoured", "350 to 650 °C": "etching"}, "°C": [100, 150, 200, 250, 300, 350, 400], "Ru in a cycle": [0, 0, 0, 0, 0, -1.0, -1.1], "Ru from the precursor alone, with no sink for its carbon": [0, 0, 0, 0, 0, 0, 0], "Ru from the precursor alone, if its residues can form solids, and its carbon graphite, with no barrier": [0, 0, 0, 0, 0, 0, 0], "C left in broken ligands by its first dose": [0, 0, 0, 0, 0, 0, 0], "at_325_°C_where_the_cycles_give_no_growth": {"left_on_each_nm2": {"O*": 14}}}, "rev-vdW-DF2, if every adsorbate crowds every other": {"50 to 150 °C": "no growth of Ru, with solid RuO2 favoured", "175 to 500 °C": "no growth of Ru, with solid C favoured", "525 to 650 °C": "self-limited growth, with solid C favoured"}}, "one_simulated_cycle": {"about": "Cycle 3 of rev-vdW-DF2's simulation at 400 °C, on each nm². Only the largest amounts are given.", "doses": [{"dose": "Ru(CH2CHCH2)2(cod)", "gases_given_off_less_taken_up": {"H2(g)": 12, "CO(g)": 3.9, "CO2(g)": 3.7, "Ru(CH2CHCH2)2(cod)(g)": -1.4, "H2O(g)": 0.51, "cod(g)": 0.024, "C2H2(g)": 0.0077}, "left_after_its_purge": {"O*": 3.9, "CCHCHC*": 2.2, "C*": 1.8, "C2*": 0.1, "CCHCHCC*": 0.083}}, {"dose": "O2", "gases_given_off_less_taken_up": {"O2(g)": -17, "CO2(g)": 11, "H2(g)": 2.1, "H2O(g)": 0.24}, "left_after_its_purge": {"O*": 16}}]}, "simulated_window_up_to_400_°C": {"rev-vdW-DF2": "400 °C", "r²SCAN+rVV10": "none", "optB88-vdW": "none", "RPBE": "none", "agreement": "The functionals disagree on whether there is one.", "rev-vdW-DF2, if every adsorbate crowds every other": "none", "what the precursor's own deposition leaves of each window if its carbon can also become graphite with no barrier": {"rev-vdW-DF2": "none"}, "caveat": "Within rev-vdW-DF2's window, a long dose of the precursor by itself favours solid C. It might go on decomposing on that solid, which the model can't show, so a real window may end far lower.", "solids_within_a_cycle": "At 400 °C rev-vdW-DF2 favours solid C after Ru(CH2CHCH2)2(cod), by 0.53 eV an atom; and RuO2 after O2, by 0.59 eV an atom. The model keeps such atoms on top, for another dose to remove, so a real film may be less pure, or that solid.", "self-limited growth, without the window's other conditions": {"rev-vdW-DF2": "375 to 400 °C", "r²SCAN+rVV10": "none", "optB88-vdW": "400 °C", "RPBE": "none"}}}